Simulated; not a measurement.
{"formula": "Y2Fe17N3", "space_group": "R-3m", "property": "plasma frequency and Fermi velocity", "method": {"name": "r²SCAN", "program": "The DFT code and BoltzTraP2 26.3.1", "known_error": "In our tests on 28 metals, its plasma frequencies missed the measured ones by 13% in the median and were mostly too high, most of all in the magnets Fe and FeSn, at 1.7 and 2.6 times the measured."}, "notes": ["BoltzTraP2 interpolated the bands from 663 irreducible k-points. The sums over the Fermi surface are at 300 K, without spin–orbit coupling. The plasma frequency is Drude's, unscreened. All electrons are taken to have one mean free path λ, which isn't calculated. Correlations that make electrons heavier are left out.", "These are the figures of the magnetic order that is given, and can change much with that order.", "The remaining notes are on the crystal's structure and ground state.", "r²SCAN can give a metal moments that are too large, or that the real one lacks, and can choose the wrong order.", "r²SCAN puts the magnetic metals Cr, Fe and Co too low in energy beside many of their compounds, so this crystal's energy above the hull may be too high."], "structure": {"cell": {"a": 8.686, "c": 12.593}, "sites": [["Y", "6c", 0, 0, 0.341], ["Fe", "6c", 0, 0, 0.0959], ["Fe", "9d", 0.5, 0, 0.5], ["Fe", "18f", 0.2829, 0, 0], ["Fe", "18h", 0.1625, 0.8375, 0.18], ["N", "9e", 0.5, 0, 0]], "relaxed_in": "r²SCAN", "starting_structure": "a calculated one from the Materials Cloud three-dimensional crystals database, as copied in the data set Massive Atomic Diversity"}, "values": {"plasma_frequency_eV": 1.97, "rms_fermi_velocity_1e5_m_per_s": 2.08, "resistivity_times_mean_free_path_1e-16_ohm_m2": 30.2, "lowest_plasma_frequency_eV": 1.87, "highest_plasma_frequency_eV": 2.16, "resistivity_times_mean_free_path_along_best_axis_1e-16_ohm_m2": 27.7, "resistivity_times_mean_free_path_along_worst_axis_1e-16_ohm_m2": 31.6, "spin_polarisation_of_current_percent": 35}, "ground_state": {"method": "r²SCAN", "program": "dft", "energy_above_hull_meV_per_atom": 116, "magnetic_order": "ferromagnetic"}, "notes_on_the_results": {"notes": ["The plasma frequency is 1.87 eV in the ab plane and 2.16 along c, with a root mean square of 1.97.", "The resistivity times λ is 31.6 × 10⁻¹⁶ Ω m² in the ab plane and 27.7 along c, with a harmonic mean of 30.2.", "The mean plasma frequency is 1.63 eV for the majority spin and 1.12 eV for the minority spin, which add in squares. In these sums the two spins have 0.24 and 0.19 states per eV and atom, with root-mean-square velocities of 2.27 and 1.80 × 10⁵ m/s. With one relaxation time, the current's spin polarisation is 35%, in favour of the majority spin."]}, "run_times": {"this_property": ["r²SCAN single point with band energies, 14 runs (22 atoms, 400 k-points, spin-polarised): from 39 s (bands at 44 k-points) to 99 s (bands at 165 k-points) on 16 vCPUs (AMD EPYC), summing to 15 min.", "BoltzTraP2, band interpolation and Boltzmann transport, 4 runs (22 atoms): from 6 s (18 bands, 44 irreducible k-points) to 7 s (18 bands, 663 irreducible k-points) on 4 vCPUs (Intel Xeon), summing to 26 s.", "Together these used 4.1 vCPU-hours."]}}